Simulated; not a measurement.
{"formula": "(H3S)(BF4)", "space_group": "P-1", "property": "band gap", "method": {"name": "HSE06, without phonons or spin–orbit coupling, but for the values that name the coupling", "program": "dft", "known_error": "In our tests on crystals of molecules or rare-gas atoms, HSE06's gap was 2 to 4.6 eV narrower than our G₀W₀'s and 3.8 narrower than one measured band gap, though 0.3 above one edge of absorption."}, "notes": ["HSE06's band edges were sought on its k-mesh, at points where the ground state's bands lie at or near their edges, and where its own levels pointed to a narrower gap. So a place that symmetry doesn't fix is usually taken from those bands, and is only rough.", "Coordinates of k are in the reciprocal axes of the conventional cell."], "structure": {"cell": {"a": 4.279, "b": 6.767, "c": 6.771, "alpha": 81.46, "beta": 83.48, "gamma": 84.69}, "sites": [["B", "2i", 0.0315, 0.2596, 0.2861], ["H", "2i", 0.15, 0.2079, 0.9074], ["H", "2i", 0.33, 0.1695, 0.623], ["H", "2i", 0.378, 0.4247, 0.7304], ["S", "2i", 0.429, 0.2247, 0.7909], ["F", "2i", 0.1078, 0.843, 0.8435], ["F", "2i", 0.1992, 0.4117, 0.1728], ["F", "2i", 0.2032, 0.657, 0.5812], ["F", "2i", 0.2354, 0.1226, 0.3967]], "relaxed_in": "r²SCAN+rVV10", "starting_structure": "a guess, made by putting other elements into another crystal's structure, and relaxing or resizing it with learned potentials"}, "values": {"band_gap_eV": 8.93, "gap_type": "indirect", "valence_top_at": "near k = (0.06, 0.05, −0.34)", "conduction_bottom_at": "zone-boundary point k = (0, 0.5, 0)", "least_direct_gap_eV": 9.01, "least_direct_gap_at": "zone-boundary point k = (0, 0, 0.5)", "band_gap_with_spin_orbit_eV": 8.93}, "ground_state": {"method": "r²SCAN+rVV10", "program": "dft", "energy_above_hull_meV_per_atom": 0, "band_gap_eV": 7.58, "magnetic_order": "none"}, "notes_on_the_results": {"notes": ["Spin–orbit coupling doesn't change the gap in r²SCAN on this structure, and so is taken not to change HSE06's.", "The remaining notes are on the crystal's structure and ground state.", "The crystal's relaxation began in space group P1 with 18 atoms in the primitive cell, and ended within 0.03 Å of the higher symmetry of space group P-1."]}, "run_times": {"this_property": ["HSE06 single point with band energies (18 atoms, 40 k-points, bands at 8 k-points): 39 s on 16 vCPUs (Intel Xeon).", "r²SCAN single point (18 atoms, 54 k-points): 14 s on 4 vCPUs (Intel Xeon).", "r²SCAN single point (18 atoms, 216 k-points): 13 s on 16 vCPUs (Intel Xeon).", "r²SCAN single point with band energies, 3 runs (18 atoms, 54 k-points): from 7 s (bands at 30 k-points) to 23 s (bands at 178 k-points) on 16 vCPUs (Intel Xeon), summing to 40 s.", "r²SCAN+SOC single point with band energies (18 atoms, 54 k-points, with a search for the band edges over many further k-points): 18 s on 16 vCPUs (Intel Xeon).", "Together these used 30 vCPU-minutes.", "Of these, the runs added for a study of the band edges with spin–orbit coupling (methods run: r²SCAN, r²SCAN+SOC) used 20 vCPU-minutes.", "A calculation may also rest on runs that weren't added for it."]}}